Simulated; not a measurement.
{"formula": "HfRhGa4", "space_group": "Cmcm", "property": "relaxed structure and formation energy", "method": {"name": "r²SCAN", "program": "dft", "known_error": "On alloys and other crystals with few anions or none in our tests, it missed measured formation enthalpies by 0.05 eV per atom and volumes by 1.5% on average. Its competing phases and elements may have used any of our builds. Put on one zero, their energies agreed within 0.13 meV per atom in nine of ten, but about one magnetic run in fifty ended in another state."}, "notes": ["A learned potential took the relaxation's first steps, and DFT finished it. No distortion of lower symmetry was looked for, except any that an order of spins or orbitals brings, so the crystal may be unstable against one.", "The values with spin–orbit coupling rest on a further run, with no atom moved. All the others leave it out.", "The hull is built from a list of measured and predicted phases of these elements, in the same method. Most of those were relaxed by a learned potential and then loosely by DFT, which in a few left the potential's cell as it was.", "In our tests the cohesive energies of 22 transition metals missed by 0.4 eV per atom on average, and a compound carries its elements' errors in proportion.", "The states at the Fermi level are averaged over about 0.1 eV.", "A label such as Ga1 counts that element's sites, in the structure's order.", "The formation energy is relative to hcp Hf, fcc Rh and α-Ga.", "Our list of phases has no other structure of this formula, so none was compared."], "values": {"formation_energy_eV_per_atom": -0.443, "energy_above_hull_meV_per_atom": 103, "cohesive_energy_eV_per_atom": 4.3, "band_gap_eV": 0.0, "states_at_fermi_level_per_eV_per_atom": 0.28, "unenhanced_sommerfeld_coefficient_mJ_per_K2_per_mol_of_atoms": 0.66, "density_g_per_cm3": 9.41, "volume_Å3_per_atom": 16.47, "magnetic_order": "none", "formation_energy_with_spin_orbit_eV_per_atom": -0.44, "band_gap_with_spin_orbit_eV": 0.0, "states_at_fermi_level_with_spin_orbit_per_eV_per_atom": 0.28, "dimensions_of_bonding": 3, "is_polar": false, "nearest_neighbours_Å": {"Rh–Ga": 2.42, "Ga–Ga": 2.63, "Hf–Ga": 2.72}, "neighbours": {"Hf": "13 Ga at 2.72 to 3.43 Å and 2 Rh at 3.05 Å", "Rh": "7 Ga (1 at 2.42, 2 at 2.46 and 4 at 2.52 Å) and 2 Hf at 3.05 Å", "Ga1": "8 Ga (2 at 2.63, 4 at 2.75 and 2 at 3.27 Å) and 4 Hf at 3.22 Å", "Ga2": "1 Rh at 2.42 Å, 3 Hf (1 at 2.72 and 2 at 3.43 Å) and 8 Ga (4 at 2.75 and 4 at 3.01 Å)", "Ga3": "3 Rh (1 at 2.46 and 2 at 2.52 Å), 6 Ga (2 at 2.63 to 2.67 and 4 at 3.01 to 3.05 Å) and 3 Hf (2 at 2.90 and 1 at 3.22 Å)"}, "shortest_distances_of_other_pairs_Å": {"Rh–Rh": 3.95}, "lowest_mixture_of_other_formulas": [{"formula": "HfRhGa5", "space_group": "P4/mmm", "share_of_atoms": 0.778, "formation_energy_eV_per_atom": -0.485, "structure_is_by_analogy": true}, {"formula": "HfRhGa2", "space_group": "I4mm", "share_of_atoms": 0.222, "formation_energy_eV_per_atom": -0.757, "structure_is_from": "Alexandria"}], "energy_above_that_mixture_meV_per_atom": 103}, "structure": {"cell": {"a": 4.078, "b": 14.841, "c": 6.532}, "sites": [["Hf", "4c", 0, 0.3735, 0.25], ["Rh", "4c", 0, 0.7203, 0.25], ["Ga", "4a", 0, 0, 0], ["Ga", "4c", 0, 0.557, 0.25], ["Ga", "8f", 0, 0.1763, 0.0454]], "relaxed_in": "r²SCAN", "before_relaxation": {"source": "a calculated one from the Alexandria database", "space_group": "Cmcm", "cell": {"a": 4.159, "b": 14.95, "c": 6.537}, "sites": [["Hf", "4c", 0, 0.3706, 0.25], ["Rh", "4c", 0, 0.7189, 0.25], ["Ga", "4a", 0, 0, 0], ["Ga", "4c", 0, 0.5549, 0.25], ["Ga", "8f", 0, 0.1758, 0.0446]]}}, "notes_on_the_results": {"notes": ["No lower state came from starting with parallel or opposed spins.", "Its electrons could fill whole bands, but these overlap the next by at least 1.74 eV."]}, "run_times": {"relaxation_and_ground_state": ["The learned potential PET-MAD, first guess at the structure, which DFT may not use (12 atoms): 14 s on 4 vCPUs (AMD EPYC).", "r²SCAN single point, 8 runs (12 atoms): from 12 s (48 k-points, spin-polarised) to 36 s (162 k-points, spin-polarised, light settings) on 4 vCPUs (Intel Xeon), summing to 2.9 min.", "r²SCAN single point, 5 runs: from 18 s (12 atoms, 480 k-points) to 54 s (24 atoms, 96 k-points, spin-polarised, light settings) on 16 vCPUs (Intel Xeon), summing to 2.8 min.", "r²SCAN relaxation (12 atoms, 200 k-points, 6 steps): 24 s on 16 vCPUs (Intel Xeon).", "r²SCAN single point with band energies (12 atoms, 240 k-points, bands at 217 k-points): 19 s on 16 vCPUs (Intel Xeon).", "r²SCAN single point with density of states (12 atoms, 135 k-points, 1,080-point k-mesh for the density of states): 15 s on 16 vCPUs (Intel Xeon).", "r²SCAN+SOC single point with density of states (12 atoms, 135 k-points, 1,080-point k-mesh for the density of states): 62 s on 16 vCPUs (Intel Xeon).", "Together these used 89 vCPU-minutes."]}}